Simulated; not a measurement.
{"formula": "Nb2WO7F", "space_group": "Cmmm", "property": "plasma frequency and Fermi velocity", "method": {"name": "r²SCAN+U (U = 3 eV on W)", "program": "The DFT code and BoltzTraP2 26.3.1", "known_error": "In our tests on 28 metals, its plasma frequencies missed the measured ones by 13% in the median and were mostly too high, most of all in the magnets Fe and FeSn, at 1.7 and 2.6 times the measured."}, "notes": ["BoltzTraP2 interpolated the bands from 570 irreducible k-points. The sums over the Fermi surface are at 300 K, without spin–orbit coupling. The plasma frequency is Drude's, unscreened. All electrons are taken to have one mean free path λ, which isn't calculated. Correlations that make electrons heavier are left out.", "These figures depend on the U, and this method can leave a real Mott insulator metallic.", "These are the figures of the magnetic order that is given, and can change much with that order.", "The remaining notes are on the crystal's structure and ground state.", "The magnetic orders were compared without spin–orbit coupling, which is strong on W, and can change which is lowest.", "r²SCAN+U can choose the wrong magnetic order, or give one to a crystal that really has none.", "A U can give moments to a compound with one d electron that really has none, as it does the metal SrVO₃, and VO₂, whose ions really pair."], "caution": "Some of these results are doubtful; see the notes after them.", "values": {"plasma_frequency_eV": 2.91, "rms_fermi_velocity_1e5_m_per_s": 4.75, "resistivity_times_mean_free_path_1e-16_ohm_m2": 31.6, "lowest_plasma_frequency_eV": 0.71, "highest_plasma_frequency_eV": 4.91, "resistivity_times_mean_free_path_along_best_axis_1e-16_ohm_m2": 11.8, "resistivity_times_mean_free_path_along_worst_axis_1e-16_ohm_m2": 245}, "structure": {"cell": {"a": 6.473, "b": 10.583, "c": 3.828}, "sites": [["Nb", "4i", 0, 0.3032, 0], ["W", "2a", 0, 0, 0], ["O", "2d", 0, 0, 0.5], ["O", "4j", 0, 0.3091, 0.5], ["O", "8p", 0.1908, 0.1429, 0], ["F", "2b", 0.5, 0, 0]], "relaxed_in": "r²SCAN+U (U = 3 eV on W)", "starting_structure": "a calculated one, made by putting other elements into a structure from the Materials Project or the Crystallography Open Database and relaxing it with the learned potential PET-OMat"}, "ground_state": {"method": "r²SCAN+U", "program": "dft", "energy_above_hull_meV_per_atom": 30, "magnetic_order": "antiferromagnetic"}, "notes_on_the_results": {"notes": ["The plasma frequency is 4.91 eV along c, 0.89 along a and 0.71 along b, with a root mean square of 2.91. On their own k-mesh, these sums have 0.17 states per eV and atom at the Fermi level.", "The resistivity times λ is 11.8 × 10⁻¹⁶ Ω m² along c, 167 along a and 245 along b, with a harmonic mean of 31.6.", "Its free electrons move almost only along one direction. Such a metal often opens a gap by a Peierls distortion, which needs a larger cell or less symmetry than the relaxation allows.", "The remaining notes are on the crystal's structure and ground state.", "The ground state's Fermi level lies about 1.7 eV above a gap of about 1.0 eV, with 2 electrons between them for every 22 atoms.", "The crystal comes out as a metal with its U, which suits insulators: a U favours moments, and an order of charges or orbitals that would open a gap can be missed.", "Spin–orbit coupling takes the ground state's largest spin moment from 0.32 to 0.20 μB."]}, "run_times": {"this_property": ["r²SCAN+U single point with band energies, 5 runs (22 atoms, 352 k-points, spin-polarised): from 25 s (bands at 86 k-points) to 3.2 min (bands at 570 k-points) on 16 vCPUs, summing to 5.7 min.", "BoltzTraP2, band interpolation and Boltzmann transport, 3 runs (22 atoms, 16 bands): from 5 s (86 irreducible k-points) to 8 s (570 irreducible k-points) on 4 vCPUs (Intel Xeon), summing to 18 s.", "Together these used 92 vCPU-minutes."]}}